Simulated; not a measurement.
{"formula": "BaCd2(PO4)2", "space_group": "R-3", "property": "relaxed structure and formation energy", "method": {"name": "r²SCAN", "program": "dft", "known_error": "On oxides and halides in our tests, it missed measured formation enthalpies by 0.07 eV per atom and volumes by 1% on average. Its competing phases and elements may have used any of our builds. Put on one zero, their energies agreed within 0.13 meV per atom in nine of ten, but about one magnetic run in fifty ended in another state."}, "notes": ["A learned potential took the relaxation's first steps, and DFT finished it. No distortion of lower symmetry was looked for, except any that an order of spins or orbitals brings, so the crystal may be unstable against one.", "The hull is built from a list of measured and predicted phases of these elements, in the same method. Most of those were relaxed by a learned potential and then loosely by DFT, which in a few left the potential's cell as it was.", "A label such as O1 counts that element's sites, in the structure's order.", "The formation energy is relative to bcc Ba, hcp Cd, black P (measured enthalpies usually start from red P or else from white P, which lies higher) and O₂ molecules.", "Our list of phases has no other structure of this formula, so none was compared.", "The gap in r²SCAN is typically 20 to 30% too narrow, by our tests."], "values": {"formation_energy_eV_per_atom": -2.397, "energy_above_hull_meV_per_atom": 17, "cohesive_energy_eV_per_atom": 4.99, "band_gap_eV": 3.33, "gap_is_direct": true, "least_direct_gap_eV": 3.33, "density_g_per_cm3": 5.36, "volume_Å3_per_atom": 13.15, "magnetic_order": "none", "dimensions_of_bonding": 3, "is_polar": false, "nearest_neighbours_Å": {"P–O": 1.51, "Cd–O": 2.23, "Ba–O": 2.95}, "neighbours": {"Ba": "12 O (6 at 2.95 and 6 at 3.00 Å) [distorted BaO₁₂ cuboctahedron]", "Cd": "6 O (3 at 2.23 and 3 at 2.40 Å) and 3 Cd at 3.06 Å [CdO₆ octahedron, angles 76 to 103°]", "P": "4 O (1 at 1.51 and 3 at 1.56 Å)", "O1": "1 P at 1.51 Å and 3 Ba at 3.00 Å", "O2": "1 P at 1.56 Å, 2 Cd at 2.23 and 2.40 Å and 1 Ba at 2.95 Å"}, "lowest_mixture_of_other_formulas": [{"formula": "Cd3(PO4)2", "space_group": "P2_1/c", "share_of_atoms": 0.667, "formation_energy_eV_per_atom": -2.045, "structure_is_from": "the Materials Project"}, {"formula": "Ba3(PO4)2", "space_group": "R-3m", "share_of_atoms": 0.333, "formation_energy_eV_per_atom": -3.151, "structure_is_from": "the Materials Project"}], "energy_above_that_mixture_meV_per_atom": 17}, "structure": {"cell": {"a": 5.151, "c": 22.318}, "sites": [["Ba", "3a", 0, 0, 0], ["Cd", "6c", 0, 0, 0.1831], ["P", "6c", 0, 0, 0.4174], ["O", "6c", 0, 0, 0.3498], ["O", "18f", 0.0283, 0.4064, 0.2255]], "relaxed_in": "r²SCAN", "before_relaxation": {"source": "a calculated one, made by putting other elements into a structure from the Materials Project or the Crystallography Open Database and relaxing it with the learned potential PET-OMat", "space_group": "R-3", "cell": {"a": 5.201, "c": 23.151}, "sites": [["Ba", "3a", 0, 0, 0], ["Cd", "6c", 0, 0, 0.1814], ["P", "6c", 0, 0, 0.4186], ["O", "6c", 0, 0, 0.3528], ["O", "18f", 0.0293, 0.4036, 0.2253]]}}, "notes_on_the_results": {"notes": ["Through its 12 O, Ba shares faces with 2 Cd, edges with 6 Ba and 6 P, and corners with 6 Cd. Through its 6 O, Cd shares a face with 1 Ba, edges with 3 Cd, and corners with 3 Ba and 6 P. Through its 4 O, P shares edges with 3 Ba, and corners with 6 Cd.", "No moments survive from a start with parallel spins.", "The band gap is direct, at Γ."]}, "run_times": {"relaxation_and_ground_state": ["r²SCAN single point, 2 runs (13 atoms): 10 s (49 k-points, spin-polarised) and 12 s (196 k-points) on 4 vCPUs (Intel Xeon).", "r²SCAN relaxation (13 atoms, 49 k-points, 5 steps): 8 s on 4 vCPUs (AMD EPYC 9R45).", "r²SCAN single point with band energies, 2 runs (13 atoms, 49 k-points): 7 s (bands at 3 k-points) and 20 s (bands at 68 k-points) on 4 vCPUs (Intel Xeon 6975P-C).", "Together these used 3.8 vCPU-minutes."]}}